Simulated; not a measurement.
{"series": "Core levels after a step on amorphous SiO₂ with 4.1 OH per nm²: first MI₄ binds at O–H and loses I as HI; and in this step the grafted group loses I as HI to another O–H", "what_changes": "the central atom M", "about": "These values are gathered from the members' own records, and the series may have further members that aren't given here. A pair of members is compared in the methods that have both. The methods disagree on it if two put it in opposite orders, each by more than any stated margin, and it's otherwise too close to tell if one is within that margin. Signs are counted likewise. A percentage is null where the mean size is within the margin. Agreement between methods doesn't show that they're right.", "quantities": [{"quantity": "I 3d5/2 binding energy from the clean face's vacuum level, in eV", "methods_and_checks": ["Plane-wave PAW DFT in VASP 6.6.1, as the difference of total energies with and without a core hole, corrected on a surface for the hole's periodic images. Each functional takes the same structure, which r²SCAN+rVV10 in our DFT code relaxed, mostly from a learned potential's proposal. Each element's binding energies are tied to one measured line, so the functionals' agreement on their size shows little, and it's their changes between members that test them. The runs have a frozen core, and on our test molecules r²SCAN's 2p shifts of Al, Si, P and S were on average 6 to 7% larger than all-electron PySCF's, by up to 0.6 eV, and some metals' were off by as large a share or more. A small shift whose initial- and final-state parts nearly cancel can be off by a larger one. A member with unlike atoms of an element gives the sort that its note names. Unless the quantity names an element, that atom can be of another element from one member to the next, as the one that binds comes first. Outside metals each face has its own zero, its vacuum level, so a change of binding energy between faces includes that of their potentials, and spectra wouldn't show it as it stands. Members can differ in their site and coverage, and their own records have the known errors."], "members": [{"member": "Ge", "note": "3d5/2 of I in GeI2, bonded to Ge; its sort is unchecked against measurements", "r²SCAN": 626.52, "HSE06": 626.57, "PBEsol": 626.48}, {"member": "Hf", "note": "3d5/2 of I in HfI2, bonded to Hf; its sort is unchecked against measurements", "r²SCAN": 625.83, "HSE06": 625.89, "PBEsol": 625.82}, {"member": "Si", "note": "3d5/2 of I in I2Si, bonded to Si; its sort is unchecked against measurements", "r²SCAN": 626.24, "HSE06": 626.27, "PBEsol": 626.21}, {"member": "Ti", "note": "", "r²SCAN": 625.6, "HSE06": 625.67, "PBEsol": 625.59}], "agreement": {"margin": 0.1, "all methods": {"on_each_member's_sign": {"agree": 4, "disagree": 0}, "on_each_pair's_order": {"agree": 6, "disagree": 0}}, "HSE06 against r²SCAN": {"on_each_member's_sign": {"agree": 4, "disagree": 0}, "on_each_pair's_order": {"agree": 6, "disagree": 0}, "mean_difference": 0.0525, "mean_absolute_difference_as_percent_of_the_mean_size": 0.0, "mean_absolute_difference_in_changes_between_members_as_percent_of_their_mean_size": 4.1}, "PBEsol against r²SCAN": {"on_each_member's_sign": {"agree": 4, "disagree": 0}, "on_each_pair's_order": {"agree": 6, "disagree": 0}, "mean_difference": -0.0225, "mean_absolute_difference_as_percent_of_the_mean_size": 0.0, "mean_absolute_difference_in_changes_between_members_as_percent_of_their_mean_size": 3.5}}}, {"quantity": "shift from the substrate's own line, of a surface atom that the species has changed, in eV", "methods_and_checks": ["Plane-wave PAW DFT in VASP 6.6.1, as the difference of total energies with and without a core hole, corrected on a surface for the hole's periodic images. Each functional takes the same structure, which r²SCAN+rVV10 in our DFT code relaxed, mostly from a learned potential's proposal. Each element's binding energies are tied to one measured line, so the functionals' agreement on their size shows little, and it's their changes between members that test them. The runs have a frozen core, and on our test molecules r²SCAN's 2p shifts of Al, Si, P and S were on average 6 to 7% larger than all-electron PySCF's, by up to 0.6 eV, and some metals' were off by as large a share or more. A small shift whose initial- and final-state parts nearly cancel can be off by a larger one. A member with unlike atoms of an element gives the sort that its note names. Unless the quantity names an element, that atom can be of another element from one member to the next, as the one that binds comes first. Outside metals each face has its own zero, its vacuum level, so a change of binding energy between faces includes that of their potentials, and spectra wouldn't show it as it stands. Members can differ in their site and coverage, and their own records have the known errors."], "members": [{"member": "Ge", "note": "1s of surface O bonded to Si, and to Ge of the species; its sort is unchecked against measurements", "r²SCAN": -0.35, "HSE06": -0.31, "PBEsol": -0.3}, {"member": "Hf", "note": "1s of surface O bonded to Si, and to Hf of the species; its sort is unchecked against measurements", "r²SCAN": -0.75, "HSE06": -0.71, "PBEsol": -0.68}, {"member": "Si", "note": "1s of surface O bonded to Si, and to Si of the species; its sort is unchecked against measurements", "r²SCAN": 0.05, "HSE06": 0.08, "PBEsol": 0.07}, {"member": "Ti", "note": "1s of surface O bonded to Si, and to Ti of the species; its sort is unchecked against measurements", "r²SCAN": -0.9, "HSE06": -0.84, "PBEsol": -0.85}], "agreement": {"margin": 0.1, "all methods": {"on_each_member's_sign": {"agree": 3, "disagree": 0, "too_close_to_tell": 1}, "on_each_pair's_order": {"agree": 6, "disagree": 0}}, "HSE06 against r²SCAN": {"on_each_member's_sign": {"agree": 3, "disagree": 0, "too_close_to_tell": 1}, "on_each_pair's_order": {"agree": 6, "disagree": 0}, "mean_difference": 0.0425, "mean_absolute_difference_as_percent_of_the_mean_size": 8.3, "mean_absolute_difference_in_changes_between_members_as_percent_of_their_mean_size": 2.8}, "PBEsol against r²SCAN": {"on_each_member's_sign": {"agree": 3, "disagree": 0, "too_close_to_tell": 1}, "on_each_pair's_order": {"agree": 6, "disagree": 0}, "mean_difference": 0.0475, "mean_absolute_difference_as_percent_of_the_mean_size": 9.3, "mean_absolute_difference_in_changes_between_members_as_percent_of_their_mean_size": 4.6}}}]}